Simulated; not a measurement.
{"formula": "BaAgScTe2Se", "space_group": "Cmcm", "property": "barrier to an ion's migration", "of": {"ion": "Ag", "charge": 1, "mechanism": "vacancy", "path": "the easiest"}, "method": {"name": "r²SCAN+rVV10 in a supercell, on paths from nudged elastic bands in the learned potential PET-MAD", "program": "The DFT code, with UPET 0.3.1 and ASE 3.30 for the paths", "known_error": ""}, "notes": ["The barrier is the least energy, above the lowest form of one isolated vacancy, at which the hops that were found join into an endless path. The energy to make the vacancy, its binding to other defects, and zero-point motion are left out.", "The supercell has 72 atoms and repeats every 13.0 Å, with the crystal's lattice held. The vacancy is made by removing Ag⁺, against a uniform background charge, so no polaron goes with it.", "The potential's own figures and the size corrections come from structures that the learned potential PET-MAD relaxed and DFT didn't. The potential was trained on r²SCAN, and has no notion of charge.", "Each energy has its own size correction, for the strain between the defect and its periodic copies, which the potential finds in a cell of 288 atoms.", "The search follows a limited number of forms and hops, and can miss a lower path.", "Fixed settings of the search for hops, unless a run says otherwise: BFGS relaxes the defect's forms to 0.015 eV/Å or for 150 steps, whichever comes first. Each hop is first relaxed halfway along, in up to 5 of the roomiest ways past the atoms in between. Only hops that may bear on a barrier, and a few more, get a band, by one of those ways. Another way gets one only if its middle lies below that band's top, so a lower way can be missed. A band starts with 5 to 9 images between its ends, and has springs of 1 eV/Å² and the improved tangent. FIRE moves it to 0.3 eV/Å or for 25 steps, and then, with its top image climbing and looser limits for the others, to 0.04 eV/Å or for 80 steps. A band that passes a resting place is split there. A top image that hasn't settled is then moved on its own, by BFGS. A hop is given up if its ends relax to other places, if over 0.12 eV/Å is left on its top image, or if an atom jumps over 2.2 Å between images. In a larger cell BFGS relaxes each form and saddle to 0.01 eV/Å or for 110 steps, with a saddle kept from moving along its unstable mode, or along its band if none is found. It counts as lost there if its fastest atom's distance to one of its 4 nearest neighbours changes by over 0.3 Å. Any band still running 120 minutes into the search is stopped, and so is any relaxation at 180 minutes.", "Fixed settings of the denser bands in PET-MAD: up to 12 hops that still have no saddle, and may decide the easiest path or the barrier that was asked for, get such bands from two starts, and keep the lower. Those have 7 to 35 images between their ends, whatever number the run has set, and springs of 5 eV/Å². FIRE moves them whole for up to 250 steps, and only then do their top images climb, by BFGS. They are given up 220 minutes into the search, and in this potential the search's other two limits on time are 180 minutes longer than usual.", "Fixed settings of DFT's correction of a hop: it takes up to 10 quasi-Newton steps, which start from the potential's force constants and move no atom over 0.2 Å. They end once the next is predicted to change the energy by under 0.02 eV, or 0.06 after the last that is allowed, and that change is added. A saddle whose first forces reach 0.15 eV/Å (rms) is also tested by a step off it, if any step is left.", "The values leave out spin–orbit coupling.", "The remaining notes are on the crystal's structure and ground state.", "r²SCAN+rVV10 puts Cu's and Ag's filled d levels too high, so such a compound's gap is typically 0.6 to 1.1 eV too narrow, and can close.", "With spin–orbit coupling a gap in r²SCAN+rVV10 is usually too narrow, so it needn't be nearer the real one than the gap without."], "caution": "Some of these results are doubtful; see the notes after them.", "values": {"barrier_eV": 0.93, "path_crosses_the_crystal": "along a", "hops_calculated_in_DFT": [{"between": "two Ag sites", "length_Å": 4.35, "direction": "along a", "saddle_above_the_lowest_form_eV": 0.93}], "neighbours_of_the_moving_ion": {"at_the_limiting_saddle": "1 Se at 2.51 Å and 4 Te at 2.91 to 3.24 Å", "nearest_other_atom_there": "Sc at 2.93 Å", "nearest_Se_there_had_they_not_moved": "2.09 Å", "nearest_Se_when_it_is_on_its_lattice_site": "2 at 2.62 Å"}, "size_correction_in_the_barrier_eV": 0.02, "by_the_learned_potential_alone": {"barrier_eV": 1.06, "energies_along_the_limiting_hop_without_size_correction_eV": [0.0, 0.2, 0.49, 0.78, 0.97, 1.04, 0.97, 0.78, 0.48, 0.19, 0.0], "limiting_hop_bows_by_Å": 0.7}}, "structure": {"cell": {"a": 4.347, "b": 14.564, "c": 10.768}, "sites": [["Ag", "4c", 0, 0.472, 0.25], ["Ba", "4c", 0, 0.7425, 0.25], ["Sc", "4a", 0, 0, 0], ["Te", "8f", 0, 0.3635, 0.0432], ["Se", "4c", 0, 0.0722, 0.25]], "relaxed_in": "r²SCAN+rVV10", "starting_structure": "a calculated one from the Open Quantum Materials Database"}, "ground_state": {"method": "r²SCAN+rVV10", "program": "dft", "energy_above_hull_meV_per_atom": 46, "magnetic_order": "none"}, "notes_on_the_results": {"notes": ["For the vacancy, DFT's energy is that of a structure which the potential relaxed and DFT didn't, since DFT's forces on it were already small.", "On the potential's vacancy and saddle, r²SCAN+rVV10 found forces of 0.04 eV/Å (rms). Relaxing the saddle in r²SCAN+rVV10 moved atoms by up to 0.12 Å. That took 1 step for the saddle.", "Of 7 candidate hops, the potential has a finished band for each. With no correction for the cell's size, it has the limiting hop's top at 1.04 eV. The lowest hops that this calculation left to the potential are one of 6.97 Å, with its top at 2.09 eV by a path that bows 2.7 Å; one of 7.60 Å along ⟨110⟩, at 2.09 eV by a path that bows 3.6 Å; one of 9.77 Å in the ab plane, at 2.12 eV by a path that bows 3.3 Å.", "By the potential alone, on structures that it relaxed and with its size corrections, joining hops into one network in the ac plane takes 1.0 eV more than its own easiest path. As the potential relaxes it, the path of that network's highest hop bows 2.7 Å, so there may be other ways between its ends, which weren't followed.", "Joining hops into one network in all three directions takes 1.91 eV, by a calculation that rests partly on structures which only the potential relaxed. As the potential relaxes it, the path of the 1.91 eV hop bows 3.6 Å, so there may be other ways between its ends, which weren't followed.", "In the supercell the potential has 1.04 eV for the saddle that limits its own easiest path, and on the same structures, with no atom moved, a second potential, PET-OMat, has 0.92 eV."]}, "run_times": {"this_property": ["The learned potential PET-MAD, relaxations and nudged elastic bands for a vacancy's hops, then single points of the smaller cell in PET-OMat (71 atoms, at least 7 paths, minima and saddles relaxed again with 287 atoms): 31 min on 16 vCPUs (Intel Xeon).", "The learned potential PET-MAD, finite-difference Hessian to precondition DFT's steps, 2 runs (71 atoms): 47 to 49 s each on 4 vCPUs (Intel Xeon).", "r²SCAN+rVV10 single point, 3 runs (71 atoms, 4 k-points, charged cell): 15 to 37 s each on 16 vCPUs, summing to 85 s.", "Together these used 8.8 vCPU-hours."]}}